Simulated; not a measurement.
{"formula": "K3Eu(PO4)2", "space_group": "P2_1/m", "property": "magnetic ordering temperature, exchange couplings and magnons", "method": {"name": "r²SCAN+U (U = 5.4 eV on Eu) linear response, with a classical Monte Carlo", "program": "The DFT code and UppASD 6.0.2", "known_error": "Our tests had too few crystals with such spins to give its error."}, "notes": ["These values belong to the calculated collinear order, which may well not be the real one, and another order would have others.", "The spins are turned slightly, with all the electrons free to relax, and the energy is mapped on E = −Σ J e·e over pairs of unit vectors, so a positive J favours parallel spins.", "The response is on a k-mesh of 48 points, with 292 empty bands and a smearing of 0.05 eV.", "The Curie–Weiss temperature is much rougher than an ordering temperature, and can have the wrong sign where couplings compete.", "With the same couplings, quantum spins S would have mean-field and Curie–Weiss temperatures (S + 1)/S times as large as these classical ones.", "The model leaves out the spins' dipolar energy, which matters where they order at a few kelvin.", "With a U the couplings and magnons may still be too strong. Classical spins order too low, which can hide that in the temperature.", "The remaining notes are on the crystal's structure and ground state.", "r²SCAN puts Eu's filled 4f levels too high, which narrows the gap of a compound of divalent Eu or closes it, and its volume can be 5% too small. It also binds trivalent Eu too weakly, by about 0.6 eV for each Eu atom beyond its usual error, in our test against measurement.", "Beside the open 4f shell of trivalent Ce, Eu or Yb, the gap in r²SCAN usually opens at the 4f levels, and was 4 to 8 times too narrow in our tests on five oxides.", "r²SCAN can choose the wrong magnetic order, or give one to a crystal that really has none."], "caution": "Some of these results are doubtful; see the notes after them.", "values": {"curie_temperature_K": null}, "structure": {"cell": {"a": 7.391, "b": 5.668, "c": 9.479, "beta": 90.76}, "sites": [["K", "2e", 0.0071, 0.25, 0.1907], ["K", "2e", 0.3014, 0.25, 0.9177], ["K", "2e", 0.8632, 0.25, 0.5908], ["Eu", "2e", 0.5076, 0.25, 0.2896], ["P", "2e", 0.3095, 0.25, 0.5727], ["P", "2e", 0.7346, 0.25, 0.9115], ["O", "2e", 0.2154, 0.25, 0.4259], ["O", "2e", 0.5143, 0.25, 0.5455], ["O", "2e", 0.6754, 0.25, 0.0676], ["O", "2e", 0.9401, 0.25, 0.8993], ["O", "4f", 0.2553, 0.028, 0.6569], ["O", "4f", 0.3443, 0.5275, 0.162]], "relaxed_in": "r²SCAN", "starting_structure": "a measured one from the Crystallography Open Database"}, "ground_state": {"method": "r²SCAN", "program": "dft", "energy_above_hull_meV_per_atom": 0, "magnetic_order": "ferromagnetic", "kind_of_order_is_decided_in_this_method": false}, "notes_on_the_results": {"notes": ["None of the figures below is given as a value, since its Eu has the moment of the trivalent ion, whose real orbital moment cancels its spin, so that the real crystal may lack the model's spins on Eu.", "In this calculation it is an insulator. Its spins are Eu 6.00 μB, with what they induce around them.", "The chief couplings in meV, each with the first atom's number of such neighbours: Eu–Eu +0.05 (2 at 4.90 Å), +0.01 (2 at 6.18 Å).", "All of one atom's couplings add up to: Eu +0.11 meV. The model fades them out between 7 and 14 Å, and each sum is of the faded ones, though the chief couplings are given whole.", "Cooled in UppASD, the model ends in another collinear order, under 0.01 meV per spin below this order. That gain is 0.3% of the cooled state's energy. In that state the Eu–Eu pairs at 8.73 Å that are parallel in this order have a mean cosine of −1.00, and the Eu–Eu pairs at 9.00 Å that are parallel in this order have a mean cosine of −1.00.", "In a classical Monte Carlo (UppASD) the cooled state orders at 0.15 K, against 0.44 K in mean field. That state isn't the collinear order that was calculated. In one direction its order has next to no stiffness, since its layers or chains are hardly coupled or since couplings cancel, and a lone layer or chain of such spins never quite orders. So the Monte Carlo's figure is only an estimate: the temperature at which the order spreads across the finite sample that was simulated, or across one of its layers. Whether and where the real crystal orders would depend on its anisotropy and on quantum fluctuations, which are left out. The Curie–Weiss temperature is +0.44 K.", "In our tests this response put near neighbours' couplings up to about 4 meV too far in favour of the order that it started from. With couplings as weak as these, that can decide whether the order is stable, and raise its temperature and its magnons' energies and speeds.", "The remaining notes are on the crystal's structure and ground state.", "Learned potentials relaxed some other structures of this formula and put them higher, and DFT didn't calculate them, so one may still be lower.", "Its Eu has a moment of about 6 μB, which marks it as trivalent, or nearly so. The real trivalent ion has no moment in its ground state, since its orbital moment, which is left out here, cancels its spin. r²SCAN also puts its one empty majority-spin 4f level at or just above the Fermi level, which closes any real gap or makes it far too narrow.", "The magnetic order is undecided, since the lowest states are too close to rank with confidence."]}, "run_times": {"this_property": ["r²SCAN+U single point (28 atoms, 48 k-points, spin-polarised, light settings): 16 s on 16 vCPUs (AMD EPYC).", "r²SCAN+U single point with exchange couplings (28 atoms, 48 k-points, spin-polarised): 4.7 min on 16 vCPUs (AMD EPYC).", "UppASD, classical Heisenberg Monte Carlo temperature scan with the model's ground state (2 spins and 58 couplings per cell, supercells of some thousands of spins): 45 s on 16 vCPUs (AMD EPYC).", "Together these used 92 vCPU-minutes."]}}